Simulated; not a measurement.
{"formula": "CuGaO2", "space_group": "R-3m", "property": "point defect", "of": {"defect": "N on O's site"}, "method": {"name": "HSE06 supercell at one k-point, with the atoms held where r²SCAN left them after a search in PBEsol, and corrected for its size", "program": "VASP 6.6.1, with our DFT code for the band gap and the permittivities, and pydefect 0.10.1 for the correction", "known_error": "Only two deep acceptors' levels were checked, which were 0.06 and 0.13 eV deeper than measured."}, "notes": ["Charges from +1 to −1 were calculated, in a supercell of 80 atoms whose images lie 10.3 Å apart. There, at one mean-value k-point, away from Γ, VASP relaxed six defect structures with PBEsol, and then, with r²SCAN, the best at each charge that the defect held. A relaxation stops, often at its first step in the second functional, once it is predicted to gain under 4 meV more in the first or 8 meV in the second, and that gain is counted. One that runs out of steps may have up to 50 meV left. The size correction (after Kumagai and Oba) uses a static permittivity of 6.9 to 11.3 by axis.", "Only the nearest neighbours are listed, so longer bonds may be left out.", "The remaining notes are on the crystal's structure and ground state.", "r²SCAN puts Cu's and Ag's filled d levels too high, so such a compound's gap is typically 0.8 to 1.5 eV too narrow, and can close."], "caution": "Some of these results are doubtful; see the notes after them.", "structure": {"cell": {"a": 2.966, "c": 17.149}, "sites": [["Cu", "3a", 0, 0, 0], ["Ga", "3b", 0, 0, 0.5], ["O", "6c", 0, 0, 0.1079]], "relaxed_in": "r²SCAN", "starting_structure": "a calculated one from the Materials Project"}, "values": {"host_band_gap_eV": 2.45, "stable_charges": [0, -1], "transition_levels": [{"charges": "0/-1", "above_valence_band_eV": null, "below_conduction_band_eV": null}]}, "ground_state": {"method": "r²SCAN", "program": "our DFT code", "energy_above_hull_meV_per_atom": 0, "magnetic_order": "none"}, "notes_on_the_results": {"notes": ["VASP then ran HSE06 on two of the defect's structures and on the perfect cell, with the atoms held. Those are the states that were stable in r²SCAN or might become so, and the hybrid hasn't tested any other charge. The valence-band top is the perfect cell's highest level, moved by r²SCAN's step from its k-point to the true top, and the gap of 2.5 eV is HSE06's by our DFT code.", "A carrier that is widely spread in r²SCAN isn't shown to be localised in the hybrid. In so small a cell its exchange with itself and the size correction then make its level too deep, so that isn't settled. In our tests such acceptors came out 0.15 to 0.35 eV deeper than measured.", "As the Fermi level rises through the gap, the defect's charge goes from 0 to −1. (0/−1) isn't settled, and came out 0.55 eV above the valence-band top and 1.90 eV below the conduction-band bottom. No positive state was found to be stable in the gap.", "Counting from the valence-band top, the study from r²SCAN's energies, in the same gap, has (0/−1) at 0.19 eV.", "At a charge of −1, it has 1 Cu at 1.81 Å and 3 Ga at 1.94 Å, where O had 1 Cu at 1.85 Å and 3 Ga at 1.99 Å. At a charge of 0, with one unpaired electron and 38% of the atoms' spin on one Cu, it has 1 Cu at 1.81 Å and 3 Ga at 1.95 Å, where O had 1 Cu at 1.85 Å and 3 Ga at 1.99 Å.", "HSE06 often makes so wide a gap too narrow, by a few tenths of an eV or, in the widest, by over 2 eV, so levels may lie further from one edge or both than is given, and one just inside the true gap may be missed."]}, "run_times": {"this_property": ["Our DFT code, r²SCAN single point (4 atoms, 256 k-points): 2 s on 4 vCPUs (AMD EPYC).", "Our DFT code, HSE06 single point with band energies (4 atoms, 432 k-points, bands at 2 k-points): 19 s on 16 vCPUs (AMD EPYC).", "Our DFT code, r²SCAN single point with band energies (4 atoms, 400 k-points, bands at 4 k-points): 3 s on 4 vCPUs (AMD EPYC).", "Our DFT code, r²SCAN DFPT Γ-point phonons, permittivity and Born charges with their ground state (4 atoms, 432 k-points, further k-points of its own for the field's response): 21 s on 4 vCPUs (AMD EPYC).", "pydefect, finite-size charge corrections, 7 runs: 2 to 3 s each on 4 vCPUs, summing to 17 s.", "Its runs, timed or not, include those on the perfect crystal, and the semilocal search for the defect's structures."]}}